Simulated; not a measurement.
{"formula": "In2GaAlS6", "space_group": "C2/c", "property": "infrared spectrum", "method": {"name": "r²SCAN, from the harmonic vibrations at Γ and the Born charges", "program": "dft", "known_error": "In our tests of r²SCAN on 200 measured infrared and Raman lines of 41 crystals, half of the frequencies were within 1.6% and nine in ten within 7%, soft ones worst, but no intensity was compared with a measurement."}, "notes": ["By symmetry, the optical modes are 14Ag + 16Bg, seen in Raman spectra alone; and 13Au + 14Bu, seen in infrared spectra alone.", "Only a few kinds of bond are examined in naming a mode's motion, so it may also stretch others.", "The lines are at their harmonic, transverse frequencies. Stability away from Γ wasn't calculated. Intensities are areas, averaged over directions and for a mole of the formula as it's written. A relative one has the largest as 100, and is null where symmetry forbids the line. Brackets give the direction of the field that is absorbed. Only the main shares of the kinetic energy are given.", "The remaining notes are on the crystal's structure and ground state.", "The gap in r²SCAN is typically 20 to 30% too narrow, by our tests."], "structure": {"cell": {"a": 11.557, "b": 15.7, "c": 5.907, "beta": 120.49}, "sites": [["In", "8f", 0.1293, 0.0845, 0.0802], ["Ga", "4e", 0, 0.3202, 0.25], ["Al", "4e", 0, 0.6745, 0.25], ["S", "8f", 0.1105, 0.4083, 0.6078], ["S", "8f", 0.1298, 0.0774, 0.6438], ["S", "8f", 0.131, 0.2515, 0.1239]], "relaxed_in": "r²SCAN", "starting_structure": "a calculated one from the Alexandria database"}, "values": {"infrared_active_lines": 27, "strongest_line_cm-1": 179, "its_intensity_km_per_mol": 704, "total_intensity_km_per_mol": 4125, "highest_polar_longitudinal_frequency_cm-1": 500, "lines": [{"frequency_cm-1": 46, "symmetry": "Bg", "relative_intensity": null, "raman_active": true, "kinetic_energy": "S 46%, Ga 28%, In 19%"}, {"frequency_cm-1": 60, "symmetry": "Bu (⊥ b)", "relative_intensity": 3, "raman_active": false, "kinetic_energy": "In 36%, S 35%, Ga 22%"}, {"frequency_cm-1": 64, "symmetry": "Bg", "relative_intensity": null, "raman_active": true, "kinetic_energy": "S 39%, In 35%, Ga 18%"}, {"frequency_cm-1": 67, "symmetry": "Ag", "relative_intensity": null, "raman_active": true, "kinetic_energy": "In 79%"}, {"frequency_cm-1": 73, "symmetry": "Bg", "relative_intensity": null, "raman_active": true, "kinetic_energy": "In 62%, Ga 20%, S 17%"}, {"frequency_cm-1": 78, "symmetry": "Bg", "relative_intensity": null, "raman_active": true, "kinetic_energy": "In 57%, S 28%"}, {"frequency_cm-1": 80, "symmetry": "Bu (⊥ b)", "relative_intensity": 0, "raman_active": false, "kinetic_energy": "In 71%, S 28%"}, {"frequency_cm-1": 82, "symmetry": "Au (∥ b)", "relative_intensity": 0, "raman_active": false, "kinetic_energy": "In 87%"}, {"frequency_cm-1": 84, "symmetry": "Ag", "relative_intensity": null, "raman_active": true, "kinetic_energy": "In 49%, S 25%, Ga 21%"}, {"frequency_cm-1": 92, "symmetry": "Au (∥ b)", "relative_intensity": 1, "raman_active": false, "kinetic_energy": "Ga 37%, S 34%, In 28%"}, {"frequency_cm-1": 100, "symmetry": "Bu (⊥ b)", "relative_intensity": 2, "raman_active": false, "kinetic_energy": "Ga 45%, In 29%, S 24%"}, {"frequency_cm-1": 106, "symmetry": "Au (∥ b)", "relative_intensity": 5, "raman_active": false, "kinetic_energy": "In 76%, S 19%"}, {"frequency_cm-1": 106, "symmetry": "Bg", "relative_intensity": null, "raman_active": true, "kinetic_energy": "In 74%, S 25%"}, {"frequency_cm-1": 106, "symmetry": "Ag", "relative_intensity": null, "raman_active": true, "kinetic_energy": "In 35%, Ga 35%, S 26%"}, {"frequency_cm-1": 117, "symmetry": "Bu (⊥ b)", "relative_intensity": 8, "raman_active": false, "kinetic_energy": "S 45%, Al 28%, In 18%"}, {"frequency_cm-1": 122, "symmetry": "Bg", "relative_intensity": null, "raman_active": true, "kinetic_energy": "S 40%, Al 28%, Ga 27%"}, {"frequency_cm-1": 122, "symmetry": "Ag", "relative_intensity": null, "raman_active": true, "kinetic_energy": "S 51%, In 24%, Al 21%"}, {"frequency_cm-1": 125, "symmetry": "Au (∥ b)", "relative_intensity": 0, "raman_active": false, "kinetic_energy": "S 45%, Al 30%"}, {"frequency_cm-1": 138, "symmetry": "Ag", "relative_intensity": null, "raman_active": true, "kinetic_energy": "In 73%, S 22%"}, {"frequency_cm-1": 161, "symmetry": "Bu (⊥ b)", "relative_intensity": 8, "raman_active": false, "kinetic_energy": "S 93%"}, {"frequency_cm-1": 176, "symmetry": "Ag", "relative_intensity": null, "raman_active": true, "kinetic_energy": "S 91%"}, {"frequency_cm-1": 179, "symmetry": "Bu (⊥ b)", "relative_intensity": 100, "raman_active": false, "kinetic_energy": "S 82%, In 15%"}, {"frequency_cm-1": 194, "symmetry": "Bg", "relative_intensity": null, "raman_active": true, "kinetic_energy": "S 91%"}, {"frequency_cm-1": 207, "symmetry": "Bg", "relative_intensity": null, "raman_active": true, "kinetic_energy": "S 74%"}, {"frequency_cm-1": 209, "symmetry": "Au (∥ b)", "relative_intensity": 30, "raman_active": false, "kinetic_energy": "S 83%, In 17%"}, {"frequency_cm-1": 210, "symmetry": "Bu (⊥ b)", "relative_intensity": 2, "raman_active": false, "kinetic_energy": "S 81%"}, {"frequency_cm-1": 216, "symmetry": "Ag", "relative_intensity": null, "raman_active": true, "kinetic_energy": "S 90%"}, {"frequency_cm-1": 219, "symmetry": "Bg", "relative_intensity": null, "raman_active": true, "kinetic_energy": "S 78%"}, {"frequency_cm-1": 226, "symmetry": "Au (∥ b)", "relative_intensity": 0, "raman_active": false, "kinetic_energy": "S 91%"}, {"frequency_cm-1": 229, "symmetry": "Ag", "relative_intensity": null, "raman_active": true, "kinetic_energy": "S 91%"}, {"frequency_cm-1": 238, "symmetry": "Bg", "relative_intensity": null, "raman_active": true, "kinetic_energy": "S 89%"}, {"frequency_cm-1": 242, "symmetry": "Au (∥ b)", "relative_intensity": 0, "raman_active": false, "kinetic_energy": "S 81%"}, {"frequency_cm-1": 247, "symmetry": "Bu (⊥ b)", "relative_intensity": 49, "raman_active": false, "kinetic_energy": "S 87%"}, {"frequency_cm-1": 257, "symmetry": "Ag", "relative_intensity": null, "raman_active": true, "kinetic_energy": "S 84%"}, {"frequency_cm-1": 258, "symmetry": "Bu (⊥ b)", "relative_intensity": 22, "raman_active": false, "kinetic_energy": "S 77%, In 21%"}, {"frequency_cm-1": 261, "symmetry": "Au (∥ b)", "relative_intensity": 49, "raman_active": false, "kinetic_energy": "S 81%, In 16%"}, {"frequency_cm-1": 274, "symmetry": "Bg", "relative_intensity": null, "raman_active": true, "kinetic_energy": "S 64%, Ga 28%"}, {"frequency_cm-1": 278, "symmetry": "Bu (⊥ b)", "relative_intensity": 16, "raman_active": false, "kinetic_energy": "S 58%, Ga 33%"}, {"frequency_cm-1": 285, "symmetry": "Au (∥ b)", "relative_intensity": 5, "raman_active": false, "kinetic_energy": "S 95%"}, {"frequency_cm-1": 293, "symmetry": "Bg", "relative_intensity": null, "raman_active": true, "kinetic_energy": "S 87%"}, {"frequency_cm-1": 298, "symmetry": "Ag", "relative_intensity": null, "raman_active": true, "kinetic_energy": "S 96%"}, {"frequency_cm-1": 300, "symmetry": "Au (∥ b)", "relative_intensity": 0, "raman_active": false, "kinetic_energy": "S 99%"}, {"frequency_cm-1": 307, "symmetry": "Bu (⊥ b)", "relative_intensity": 16, "raman_active": false, "kinetic_energy": "S 77%, Ga 18%", "motion": "stretches Ga–S"}, {"frequency_cm-1": 307, "symmetry": "Ag", "relative_intensity": null, "raman_active": true, "kinetic_energy": "S 99%"}, {"frequency_cm-1": 315, "symmetry": "Bg", "relative_intensity": null, "raman_active": true, "kinetic_energy": "S 81%", "motion": "stretches Ga–S"}, {"frequency_cm-1": 316, "symmetry": "Ag", "relative_intensity": null, "raman_active": true, "kinetic_energy": "S 75%, Ga 20%", "motion": "stretches Ga–S"}, {"frequency_cm-1": 324, "symmetry": "Au (∥ b)", "relative_intensity": 5, "raman_active": false, "kinetic_energy": "S 78%, Ga 15%", "motion": "stretches Ga–S"}, {"frequency_cm-1": 353, "symmetry": "Bg", "relative_intensity": null, "raman_active": true, "kinetic_energy": "S 66%, Ga 23%", "motion": "stretches Ga–S"}, {"frequency_cm-1": 355, "symmetry": "Bu (⊥ b)", "relative_intensity": 77, "raman_active": false, "kinetic_energy": "S 66%, Ga 20%", "motion": "stretches Ga–S"}, {"frequency_cm-1": 369, "symmetry": "Au (∥ b)", "relative_intensity": 3, "raman_active": false, "kinetic_energy": "S 99%"}, {"frequency_cm-1": 379, "symmetry": "Ag", "relative_intensity": null, "raman_active": true, "kinetic_energy": "S 98%"}, {"frequency_cm-1": 415, "symmetry": "Bu (⊥ b)", "relative_intensity": 73, "raman_active": false, "kinetic_energy": "Al 55%, S 42%", "motion": "stretches Al–S"}, {"frequency_cm-1": 425, "symmetry": "Ag", "relative_intensity": null, "raman_active": true, "kinetic_energy": "Al 55%, S 41%", "motion": "stretches Al–S"}, {"frequency_cm-1": 432, "symmetry": "Au (∥ b)", "relative_intensity": 69, "raman_active": false, "kinetic_energy": "Al 50%, S 46%", "motion": "stretches Al–S"}, {"frequency_cm-1": 434, "symmetry": "Bg", "relative_intensity": null, "raman_active": true, "kinetic_energy": "Al 50%, S 45%", "motion": "stretches Al–S"}, {"frequency_cm-1": 469, "symmetry": "Bg", "relative_intensity": null, "raman_active": true, "kinetic_energy": "Al 65%, S 30%", "motion": "stretches Al–S"}, {"frequency_cm-1": 484, "symmetry": "Bu (⊥ b)", "relative_intensity": 39, "raman_active": false, "kinetic_energy": "Al 63%, S 32%", "motion": "stretches Al–S"}]}, "ground_state": {"method": "r²SCAN", "program": "dft", "energy_above_hull_meV_per_atom": 56, "magnetic_order": "none"}, "notes_on_the_results": {"notes": ["The Born charges, as means over directions and each element's atoms, are 3.43 for In, 2.62 for Ga, 2.47 for Al and −1.99 for S. A line's dipole needn't follow from the mean Born charges, since their principal values run from 2.20 to 3.39 for Ga, from 1.99 to 3.30 for Al and from −3.19 to −0.94 for S."]}, "run_times": {"this_property": ["r²SCAN DFPT Γ-point phonons, permittivity and Born charges with their ground state (20 atoms, 45 k-points, further k-points of its own for the field's response): 2.1 min on 16 vCPUs (Intel Xeon)."]}}